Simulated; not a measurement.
{"formula": "La2Co3Si", "space_group": "R-3m", "property": "magnetic ground state among collinear orders", "method": {"name": "r²SCAN", "program": "dft", "known_error": "On metals of V to Ni other than oxides and halides in our tests, it told rightly whether a magnet has a net moment or is an antiferromagnet in 82 of 96, made strong magnets' net moments 14% too large on average, and gave moments to 13 of 22 that have no magnetic order. Its competing phases and elements may have used any of our builds. Put on one zero, their energies agreed within 0.13 meV per atom in nine of ten, but about one magnetic run in fifty ended in another state."}, "notes": ["The moments are spins alone, and a site's is that within a sphere whose radius is about 0.4 of its atom's shortest bond.", "The polarisation is averaged over about 0.1 eV.", "Moments that are too large can reverse the polarisation's sign, as they do in iron.", "r²SCAN puts the magnetic metals Cr, Fe and Co too low in energy beside many of their compounds, so one that has been made can seem unstable, most of all where that element is among its competing phases.", "In our tests r²SCAN made most magnetic metals' net moments too large, a few by over half. A weak moment can be several times too large, and even a large one may not be real."], "caution": "Some of these results are doubtful; see the notes after them.", "values": {"magnetic_order": "ferrimagnetic", "kind_of_order_is_decided_in_this_method": false, "net_moment_μB_per_formula_unit": 0.29, "magnetisation_T": 0.034, "site_moments_μB": {"Co": [0.6, -0.81]}, "spin_polarisation_at_fermi_level_percent": 1, "list_of_orders": [{"order": "the ground state's order (spins opposed in 2/3 of the Co–Co pairs at 2.74 Å, 2/3 at 4.08 Å, 2/3 at 4.75 Å and none at 4.92 Å)", "energy_meV_per_magnetic_atom": -6.5}, {"order": "spins opposed in 2/3 of the Co–Co pairs at 4.92 Å (0.7 μB on only 1/3 of the Co)", "energy_meV_per_magnetic_atom": -3.9}, {"order": "spins opposed in none of the Co–Co pairs at 2.74 Å, none at 4.08 Å, all at 4.75 Å and 1/3 at 4.92 Å (0.3 μB on only 2/3 of the Co)", "energy_meV_per_magnetic_atom": -0.6}, {"order": "parallel spins (0.1 μB on Co)", "energy_meV_per_magnetic_atom": -0.5}, {"order": "no moments", "energy_meV_per_magnetic_atom": 0}]}, "structure": {"cell": {"a": 5.521, "c": 11.305}, "sites": [["La", "6c", 0, 0, 0.3629], ["Co", "9d", 0.5, 0, 0.5], ["Si", "3a", 0, 0, 0]], "relaxed_in": "r²SCAN", "starting_structure": "a guess, made by putting other elements into a known structure and scaling its cell"}, "ground_state": {"method": "r²SCAN", "program": "dft", "energy_above_hull_meV_per_atom": 223}, "notes_on_the_results": {"notes": ["Another order lies about as low in the rougher runs, and the net moment is small, so the kind of order isn't decided.", "By their coarse meshes of k-points, the list's energies can be several meV off.", "Spins are opposed in 2/3 of the Co–Co pairs at 2.76 Å. DFT often gives a metal weak moments that the real one lacks, so this one's may not be real.", "This is the lowest state found from eight collinear starts. The list's distances and energies, per Co, are from rougher runs with fewer k-points, on the structure relaxed from parallel spins. With the two compared states relaxed and with the full k-points, this state lies 6.6 meV per Co below the state without moments. The list leaves out further states, from −0.2 up.", "In its magnetic order, a distortion strains the crystal by up to 1.0%, which is averaged out in the structure that is given."]}}